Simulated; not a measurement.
{"formula": "CsAtF2", "space_group": "R-3m", "property": "band gap under pressure", "method": {"name": "r²SCAN, from cells of slightly less and more volume with the shape and atoms relaxed, at 0 K", "program": "dft", "known_error": "In our tests of r²SCAN on nine mostly stiff crystals without moments, the gap's dE/d ln V was on average 1.0 eV from the measured one and its dE/dP 7 meV per GPa, though a soft crystal's error per GPa can be many times that."}, "notes": ["The slopes leave out spin–orbit coupling, which can change them.", "The remaining notes are on the crystal's structure and ground state.", "Nearly all the compounds of At from which the hull is built are copies of like elements' compounds, so a missing competing phase is likelier than usual.", "Spin–orbit coupling, left out unless a result names it, is strong in At. In our r²SCAN tests it raised four astatides' formation energies by 0.2 eV per At atom, lowered KAtF₄'s by as much, and narrowed the astatides' gaps by up to 0.9 eV.", "The gap of a halide in r²SCAN is typically 25 to 35% too narrow, by our tests.", "With spin–orbit coupling a gap in r²SCAN is usually too narrow, so it needn't be nearer the real one than the gap without."], "caution": "Some of these results are doubtful; see the notes after them.", "values": {"gap_slope_with_pressure_meV_per_GPa": -60.8, "gap_slope_with_log_volume_eV": 0.83, "least_direct_gap_slope_with_log_volume_eV": 0.72, "hydrostatic_bulk_modulus_GPa": 13.6}, "structure": {"cell": {"a": 4.901, "c": 19.593}, "sites": [["Cs", "3a", 0, 0, 0], ["At", "3b", 0, 0, 0.5], ["F", "6c", 0, 0, 0.3882]], "relaxed_in": "r²SCAN", "starting_structure": "a guess, made by putting other elements into another crystal's structure, with its cell estimated from like compounds, by learned potentials and a fit to DFT's volumes"}, "ground_state": {"method": "r²SCAN", "program": "dft", "energy_above_hull_meV_per_atom": 4, "band_gap_eV": 2.41, "band_gap_with_spin_orbit_eV": 1.84, "magnetic_order": "none"}, "notes_on_the_results": {"notes": ["With 2% less and more volume (steps of 0.02 in ln V), and the shape and atoms relaxed, the pressure changes by +0.29 and −0.26 GPa, which is a bulk modulus of 13.6 GPa. Each 1% of volume changes a by 0.32% and c by 0.36%.", "The r²SCAN gap changes by −17 meV when squeezed and by +16 meV when stretched, so dE/d ln V is 0.83 eV and dE/dP is −60.8 meV per GPa.", "The least direct gap changes by −15 meV when squeezed and by +14 meV when stretched, so its dE/d ln V is 0.72 eV and its dE/dP is −52.9 meV per GPa.", "In this method a strain lowers the structure's energy, so it is mechanically unstable, and these results are for it with its symmetry kept.", "A slope of under 1 eV in the volume is within the method's error, so even its sign is unsure."]}, "run_times": {"this_property": ["r²SCAN relaxation in a fixed cell, 5 runs (4 atoms, 320 k-points): from 15 s (1 step) to 36 s (3 steps) on 4 vCPUs (Intel Xeon), summing to 2.0 min.", "r²SCAN single point with band energies, 3 runs (4 atoms, 108 k-points, bands at 40 k-points): 9 to 10 s each on 4 vCPUs (Intel Xeon), summing to 29 s.", "Together these used 9.9 vCPU-minutes."]}}